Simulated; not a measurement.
{"formula": "Al4Sb3As", "space_group": "P-43m", "property": "a dopant's or impurity's charge states, levels and formation energy", "of": {"defect": "interstitial Ru"}, "series": ["Guests between the atoms in Al4Sb3As (P-43m)", "Ru between the atoms in different crystals"], "results": {"r²SCAN+rVV10": {"method": {"name": "r²SCAN+rVV10 supercell at one k-point, searched from several starting structures in PBEsol, corrected for its size, and set against HSE06's band edges, with the energies of the states that are stable or nearly so from a larger supercell of 96 atoms at four k-points", "program": "VASP 6.6.1 for the supercells and the alignment of the band edges, and our DFT code for the host's permittivities, gap in HSE06 and competing phases, with our own scripts for the search, the relaxations and the size correction", "known_error": "As it's run here, against 10 measured levels of interstitials (all in Si or Ge), this method was 0.08 eV off on average, or 7% of the gap (18% at worst), where guessing mid-gap is 27% off. Any that it didn't find in the gap (2) count as at its edge. That passed our mark. As it's run here, against 33 measured levels of 4d and 5d metals on a site (21 in Si or Ge), this method was 0.18 eV off on average, or 14% of the gap (35% at worst), and mostly too high, where guessing mid-gap is 26% off. Any that it didn't find in the gap (5) count as at its edge. That passed our mark. The tests of the method as it's run here weren't blind: the calculation, and our rules for which values count, were refined after results on those cases had been seen, though nothing was fitted to them. Formation energies were checked only for 8 interstitial 3d metals in Si, and were 0.43 eV (16%) from measured ones on average, and mostly too low.", "formation_energies": "They are VASP's, all lowered by 0.01 eV, which is our DFT code's difference from it on single points at a charge of +1, each with its own elements. That is because VASP's PAW files here are lighter."}, "values": {"host_band_gap_in_HSE06_eV": 1.42, "stable_charges": [2, 1, 0, -1], "transition_levels": [{"charges": "+2/+1", "above_valence_band_eV": 0.44, "below_conduction_band_eV": 0.98}, {"charges": "+1/0", "above_valence_band_eV": 0.74, "below_conduction_band_eV": 0.69}, {"charges": "0/-1", "above_valence_band_eV": 1.4, "below_conduction_band_eV": 0.03}], "formation_energy_with_fermi_level_at_valence_band_top_eV": {"+2": 1.97, "+1": 2.41, "0": 3.15, "-1": 4.54, "-2": 6.65}, "formation_energy_with_fermi_level_in_mid_gap_eV": 3.13, "growth_for_these_energies": {"favours_the_defect": "most", "chemical_potentials_from_elements_at_0_K_eV": {"Ru": -1.3}, "in_equilibrium_with": ["the phases into which the crystal would decompose, in its place", "elemental Sb", "solid AlSb from the Materials Project", "solid RuAl₂ from the Materials Project"]}, "unpaired_electrons": {"+2": 0, "+1": 1, "0": 2, "-1": 1}, "capture_of_a_carrier": {"check_of_the_relaxation_energy": {"method": "r²SCAN+rVV10 in VASP, on its own structures, corrected for each cell's size", "in_the_first_supercell_at_one_k_point_eV": 0.12, "in_96_atoms_with_four_k_points_eV": 0.12}, "charge_before": 0, "captures": "hole", "zero_phonon_line_eV": 0.74, "relaxation_energy_eV": 0.12, "mean_phonon_energy_meV": 26, "huang_rhys_factor": 4.4, "classical_barrier_to_nonradiative_capture_eV": 0.84, "emission_peak_if_radiative_eV": 0.62, "emission_width_at_300_K_eV": 0.19}}, "bader_charges": {"method": "Bader's partition of r²SCAN+rVV10's density in our DFT code, on VASP's structures and spins, in units of e. They are usually much smaller than formal charges.", "by_the_cell's_charge": {"+2": {"guest": -0.42, "nearest_neighbours": [{"element": "Al", "count": 4, "mean_charge": 1.96, "in_the_perfect_crystal": 1.91}, {"element": "Sb", "count": 6, "mean_charge": -1.63, "in_the_perfect_crystal": -1.87}]}, "+1": {"guest": -0.53, "nearest_neighbours": [{"element": "Al", "count": 4, "mean_charge": 1.95, "in_the_perfect_crystal": 1.91}, {"element": "Sb", "count": 6, "mean_charge": -1.7, "in_the_perfect_crystal": -1.87}]}, "0": {"guest": -0.65, "nearest_neighbours": [{"element": "Al", "count": 4, "mean_charge": 1.92, "in_the_perfect_crystal": 1.91}, {"element": "Sb", "count": 6, "mean_charge": -1.77, "in_the_perfect_crystal": -1.87}]}, "−1": {"guest": -1.34, "nearest_neighbours": [{"element": "Al", "count": 4, "mean_charge": 1.92, "in_the_perfect_crystal": 1.91}, {"element": "Sb", "count": 4, "mean_charge": -1.7, "in_the_perfect_crystal": -1.87}, {"element": "As", "count": 1, "mean_charge": -1.91, "in_the_perfect_crystal": -2.03}]}}}, "second_code": {"method": "Our DFT code repeated the stable states in r²SCAN+rVV10 as single points on VASP's structures and spins, with its own PAW files and its own energies of the elements. It then searched each for a lower electronic state, with the spin free and the atoms held. The structures, the band edges, any change in a larger supercell and any hydrogen-like estimate are taken from the first calculation, so those aren't checked.", "levels_above_valence_band": {"(+2/+1)": {"VASP_eV": 0.44, "dft_eV": 0.42, "difference_as_percent_of_the_gap": -1.8}, "(+1/0)": {"VASP_eV": 0.74, "dft_eV": 0.71, "difference_as_percent_of_the_gap": -1.8}, "(0/−1)": {"VASP_eV": 1.4, "dft_eV": 1.42, "difference_as_percent_of_the_gap": 2.0}}, "formation_energy_from_the_elements_in_mid_gap": {"VASP_eV": 1.83, "dft_eV": 1.82, "difference_as_percent": -0.4}, "search_by_charge": {"+2": "It found no state more than 0.05 eV lower.", "+1": "It found no state more than 0.05 eV lower.", "0": "It found no state more than 0.05 eV lower.", "−1": "It found no state more than 0.05 eV lower."}}, "g0w0": {"method": "Our DFT code ran G₀W₀ from r²SCAN, without spin–orbit coupling, on the host's own cell, with a k-mesh of 4×4×4, and on the defect's closed shells, with the supercell's 48 sites and one k-point. A closed shell's quasiparticle gives the level with the atoms held, and our own code corrects that for the cell's size, taking its charge as a point. VASP's energy of the relaxation that follows is added where an electron leaves, and subtracted where one arrives. A level that takes several electrons at once is the mean of its steps. These levels weren't converged in the cell's size or checked against measurements, and a d or f level can depend strongly on the functional from which G₀W₀ starts.", "host's_gap_eV": 1.66, "levels": {"(+2/+1)": {"r²SCAN+rVV10's_level_as_percent_of_HSE06's_gap": 31, "G₀W₀'s_level_above_its_valence_band_eV": 0.56, "as_percent_of_its_gap": 34, "steps": [{"from_charge": 2, "to_charge": 1, "G₀W₀'s_level_with_the_atoms_held_eV": 0.64, "r²SCAN+rVV10's_relaxation_energy_eV": 0.14, "change_in_a_larger_supercell_eV": 0.06}]}}}}, "HSE06": {"method": {"name": "HSE06 supercell at one k-point, with the atoms relaxed from where r²SCAN+rVV10 left them after a search in PBEsol, and corrected for its size, with r²SCAN+rVV10's changes of energy in a larger supercell of 96 atoms at four k-points", "program": "Our DFT code, after the semilocal runs in VASP 6.6.1, with our own scripts for the search, the relaxations and the size correction", "known_error": "As it's run here, against 9 measured levels of interstitials (all in Si or Ge), this method was 0.13 eV off on average, or 12% of the gap (28% at worst), where guessing mid-gap is 26% off. Any that it didn't find in the gap (2) count as at its edge. That missed our pass mark, since it lacked over a fifth of the levels. It gave no value for 1 more. As it's run here, against 33 measured levels of 4d and 5d metals on a site (21 in Si or Ge), this method was 0.12 eV off on average, or 10% of the gap (32% at worst), and mostly too high, where guessing mid-gap is 26% off. Any that it didn't find in the gap (6) count as at its edge. That passed our mark. The tests of the method as it's run here weren't blind: the calculation, and our rules for which values count, were refined after results on those cases had been seen, though nothing was fitted to them."}, "values": {"host_band_gap_eV": 1.42, "stable_charges": [2, 1, 0], "transition_levels": [{"charges": "+2/+1", "above_valence_band_eV": 0.28, "below_conduction_band_eV": 1.15}, {"charges": "+1/0", "above_valence_band_eV": 0.63, "below_conduction_band_eV": 0.8}], "capture_of_a_carrier": {"check_of_the_relaxation_energy": {"method": "r²SCAN+rVV10 in VASP, on its own structures, corrected for each cell's size", "in_the_first_supercell_at_one_k_point_eV": 0.15, "in_96_atoms_with_four_k_points_eV": 0.13}, "charge_before": 1, "captures": "electron", "zero_phonon_line_eV": 0.8, "relaxation_energy_eV": 0.14, "mean_phonon_energy_meV": 25, "huang_rhys_factor": 5.5, "classical_barrier_to_nonradiative_capture_eV": 0.78, "emission_peak_if_radiative_eV": 0.66, "emission_width_at_300_K_eV": 0.21}}}, "DD-RSH-CAM": {"method": {"name": "DD-RSH-CAM supercell at one k-point, with the atoms relaxed from where r²SCAN+rVV10 left them after a search in PBEsol, and corrected for its size, with r²SCAN+rVV10's changes of energy in a larger supercell of 96 atoms at four k-points", "program": "Our DFT code, after the semilocal runs in VASP 6.6.1, with our own scripts for the search, the relaxations and the size correction", "known_error": "As it's run here, against 9 measured levels of interstitials (all in Si or Ge), this method was 0.23 eV off on average, or 20% of the gap (54% at worst), and mostly too high, where guessing mid-gap is 26% off. Any that it didn't find in the gap (2) count as at its edge. That missed our pass mark, since it lacked over a fifth of the levels. It gave no value for 1 more. As it's run here, against 31 measured levels of 4d and 5d metals on a site (21 in Si or Ge), this method was 0.17 eV off on average, or 13% of the gap (32% at worst), and mostly too high, where guessing mid-gap is 25% off. Any that it didn't find in the gap (6) count as at its edge. That passed our mark. It gave no value for 2 more. The tests of the method as it's run here weren't blind: the calculation, and our rules for which values count, were refined after results on those cases had been seen, though nothing was fitted to them."}, "values": {"host_band_gap_eV": 1.47, "stable_charges": [2, 1, 0], "transition_levels": [{"charges": "+2/+1", "above_valence_band_eV": 0.19, "below_conduction_band_eV": 1.28}, {"charges": "+1/0", "above_valence_band_eV": 0.51, "below_conduction_band_eV": 0.96}], "capture_of_a_carrier": {"check_of_the_relaxation_energy": {"method": "r²SCAN+rVV10 in VASP, on its own structures, corrected for each cell's size", "in_the_first_supercell_at_one_k_point_eV": 0.15, "in_96_atoms_with_four_k_points_eV": 0.13}, "charge_before": 1, "captures": "electron", "zero_phonon_line_eV": 0.96, "relaxation_energy_eV": 0.15, "mean_phonon_energy_meV": 25, "huang_rhys_factor": 5.8, "classical_barrier_to_nonradiative_capture_eV": 1.13, "emission_peak_if_radiative_eV": 0.81, "emission_width_at_300_K_eV": 0.21}}}}, "agreement": "The functionals r²SCAN+rVV10, HSE06 and DD-RSH-CAM agree that this defect can turn positive (a donor level), but not on whether it can also turn negative (an acceptor level): in r²SCAN+rVV10 it is stable at a charge of +2, +1, 0 and −1; in HSE06 and DD-RSH-CAM at +2, +1 and 0. A level counts here however deep it is, and needn't dope the crystal. Of the levels that can be compared, (+2/+1) differs most: r²SCAN+rVV10, HSE06 and DD-RSH-CAM put it 31%, 20% and 13% of the way up their gaps, and differ by 18% of the gap. These results aren't independent: the hybrids start from r²SCAN+rVV10's structures and spins, or from each other's, and try no other charge, and r²SCAN+rVV10 takes HSE06's band edges.", "formation_energy_from_the_elements_in_mid_gap": {"about": "The guest comes from its element at 0 K, and any atom that it replaces returns to its own, so no compound limits their chemical potentials. The Fermi level is in the middle of HSE06's gap, and each method has its own lowest charge there. The elements have r²SCAN's structures and magnetic orders in each method, but for weak moments and moves worth under 0.05 eV, and any change that r²SCAN found in a larger supercell is added in each. Unless it's noted otherwise, the r²SCAN and rev-vdW-DF2 values are VASP's, shifted by our DFT code's difference from it on single points in r²SCAN. The HSE06 value comes from the same code and supercells as its levels, with no dispersion forces. The rev-vdW-DF2 value comes from single points in VASP on r²SCAN's structures and spins, at each charge within 0.5 eV of the lowest in r²SCAN. HSE06's and rev-vdW-DF2's formation energies haven't been checked against measurements. The charge in mid-gap is +1 in r²SCAN+rVV10, 0 in HSE06, +1 in rev-vdW-DF2. HSE06's value rests on elemental Ru, and a hybrid is poorly suited to a metal with partly filled d bands.", "r²SCAN+rVV10": {"program": "VASP, shifted towards our DFT code", "charge": 1, "energy_eV": 1.82}, "HSE06": {"program": "our DFT code", "charge": 0, "energy_eV": 1.36, "by_charge_with_fermi_level_at_valence_band_top_eV": {"+2": 0.45, "+1": 0.73, "0": 1.36}}, "rev-vdW-DF2": {"program": "VASP, shifted towards our DFT code", "charge": 1, "energy_eV": 1.98}, "agreement": {"on_the_sign": "they agree", "spread_eV": 0.62, "spread_as_percent_of_the_mean_size": 36}}, "explaining_quantities": {"about": "These are for the first supercell, and the charges that came out stable, except those whose energy is only an estimate. Each functional relaxes from the last one's structure, and stops once it's predicted to gain under 8 meV more (16 in r²SCAN, after its first step), so distances may be a few hundredths of an Å off its own minimum, or still the last one's. One k-point can split bonds that should be equal, by as much as 6% for a soft centre in a narrow gap, and so a splitting of that size doesn't show a real distortion. A guest's move off its site may be false too. Orbitals are Kohn–Sham ones at the supercell's one k-point, which misses the band edges, and count from that functional's own valence-band top with no correction for the cell's charge, so they aren't transition levels. The nearest atoms needn't all be bonded.", "host_band_edges_on_r²SCAN+rVV10's_structure_with_the_mean_potentials_aligned": {"r²SCAN+rVV10": {"valence_band_top_eV": 0.0, "conduction_band_bottom_eV": 1.13}, "HSE06": {"valence_band_top_eV": -0.26, "conduction_band_bottom_eV": 1.17}}, "host_static_permittivity_in_r²SCAN_principal_values": [11.3, 11.3, 11.3], "r²SCAN+rVV10": {"moments_and_shares": "within VASP's atomic spheres", "by_charge": {"+2": {"no_atom_moved_in_this_functional": true, "nearest_atoms_Å": {"Al": [2.72, 2.75, 2.79, 2.8], "Sb": [2.95, 2.96, 2.96, 2.96, 2.97, 2.97]}, "largest_move_of_a_host_atom_Å": 0.08, "the_cell's_moment_μB": 0, "highest_filled_orbital": {"eV": -0.55, "percent_on_the_guest": 18}, "lowest_empty_orbital": {"eV": 0.66, "percent_on_the_guest": 64}}, "+1": {"no_atom_moved_in_this_functional": true, "nearest_atoms_Å": {"Al": [2.7, 2.71, 2.73, 2.73], "Sb": [2.94, 2.95, 2.95, 2.96, 3.08, 3.09]}, "largest_move_of_a_host_atom_Å": 0.08, "the_cell's_moment_μB": 1, "moment_on_the_guest_μB": 0.79, "highest_filled_orbital": {"eV": 0.38, "percent_on_the_guest": 60}, "lowest_empty_orbital": {"eV": 0.78, "percent_on_the_guest": 62}}, "0": {"nearest_atoms_Å": {"Al": [2.67, 2.67, 2.69, 2.69], "Sb": [3.04, 3.04, 3.04, 3.04, 3.04, 3.05]}, "largest_move_of_a_host_atom_Å": 0.05, "the_cell's_moment_μB": 2, "moment_on_the_guest_μB": 1.49, "highest_filled_orbital": {"eV": 0.57, "percent_on_the_guest": 60}, "lowest_empty_orbital": {"eV": 1.52, "percent_on_the_guest": 25}}, "-1": {"nearest_atoms_Å": {"Al": [2.5, 2.51, 2.51, 2.53], "As": [2.8], "Sb": [2.96, 2.98, 2.99, 3.02]}, "largest_move_of_a_host_atom_Å": 0.46, "the_cell's_moment_μB": 1, "moment_on_the_guest_μB": 0.79, "highest_filled_orbital": {"eV": 0.7, "percent_on_the_guest": 65}, "lowest_empty_orbital": {"eV": 1.59, "percent_on_the_guest": 25}}}}, "HSE06": {"moments_and_shares": "Hirshfeld's and Voronoi's, in our DFT code", "by_charge": {"+2": {"nearest_atoms_Å": {"Al": [2.73, 2.75, 2.8, 2.81], "Sb": [2.95, 2.96, 2.96, 2.96, 2.96, 2.97]}, "largest_move_of_a_host_atom_Å": 0.09, "the_cell's_moment_μB": 0, "highest_filled_orbital": {"eV": -0.61, "percent_on_the_guest": 2}, "lowest_empty_orbital": {"eV": 1.09, "percent_on_the_guest": 41}}, "+1": {"nearest_atoms_Å": {"Al": [2.7, 2.71, 2.74, 2.74], "Sb": [2.95, 2.95, 2.96, 2.96, 3.09, 3.1]}, "largest_move_of_a_host_atom_Å": 0.08, "the_cell's_moment_μB": 1, "moment_on_the_guest_μB": 0.79, "highest_filled_orbital": {"eV": 0.15, "percent_on_the_guest": 30}, "lowest_empty_orbital": {"eV": 1.25, "percent_on_the_guest": 40}}, "0": {"no_atom_moved_in_this_functional": true, "nearest_atoms_Å": {"Al": [2.66, 2.67, 2.68, 2.68], "Sb": [3.04, 3.04, 3.04, 3.04, 3.04, 3.05]}, "largest_move_of_a_host_atom_Å": 0.05, "the_cell's_moment_μB": 2, "moment_on_the_guest_μB": 1.49, "highest_filled_orbital": {"eV": 0.4, "percent_on_the_guest": 32}, "lowest_empty_orbital": {"eV": 1.88, "percent_on_the_guest": 8}}}}, "DD-RSH-CAM": {"moments_and_shares": "Hirshfeld's and Voronoi's, in our DFT code", "by_charge": {"+2": {"nearest_atoms_Å": {"Al": [2.74, 2.76, 2.81, 2.81], "Sb": [2.95, 2.96, 2.96, 2.96, 2.96, 2.97]}, "largest_move_of_a_host_atom_Å": 0.09, "the_cell's_moment_μB": 0, "highest_filled_orbital": {"eV": -0.61, "percent_on_the_guest": 1}, "lowest_empty_orbital": {"eV": 1.29, "percent_on_the_guest": 40}}, "+1": {"nearest_atoms_Å": {"Al": [2.7, 2.71, 2.74, 2.74], "Sb": [2.95, 2.96, 2.96, 2.97, 3.1, 3.11]}, "largest_move_of_a_host_atom_Å": 0.09, "the_cell's_moment_μB": 1, "moment_on_the_guest_μB": 0.9, "highest_filled_orbital": {"eV": -0.05, "percent_on_the_guest": 22}, "lowest_empty_orbital": {"eV": 1.35, "percent_on_the_guest": 39}}, "0": {"no_atom_moved_in_this_functional": true, "nearest_atoms_Å": {"Al": [2.66, 2.67, 2.68, 2.68], "Sb": [3.04, 3.04, 3.04, 3.04, 3.04, 3.05]}, "largest_move_of_a_host_atom_Å": 0.05, "the_cell's_moment_μB": 2, "moment_on_the_guest_μB": 1.62, "highest_filled_orbital": {"eV": 0.18, "percent_on_the_guest": 24}, "lowest_empty_orbital": {"eV": 1.93, "percent_on_the_guest": 7}}}}}, "structure": {"host": {"relaxed_in": "r²SCAN+rVV10", "relaxed_by": "our DFT code", "cell": {"a": 6.035}, "sites": [["Al", "4e", 0.2401, 0.2401, 0.2401], ["Sb", "3c", 0, 0.5, 0.5], ["As", "1a", 0, 0, 0]], "starting_structure": "an ordered model of a disordered alloy, made by putting other elements into a structure from the Materials Project or the Crystallography Open Database and relaxing it with the learned potential PET-OMat"}, "defect_in_r²SCAN+rVV10": {"supercell_vectors_Å": [[-6.035, -6.035, 6.035], [-6.035, 6.035, 6.035], [-6.035, 0.0, -12.07]], "the_16_nearest_atoms_from_the_guest_by_charge_Å": {"+2": [["Al", 1.56, 1.57, -1.58], ["Al", -1.58, 1.58, 1.6], ["Al", -1.62, -1.61, -1.6], ["Al", 1.63, -1.61, 1.6], ["Sb", -0.01, -2.95, 0.01], ["Sb", -2.96, -0.02, 0.01], ["Sb", 2.96, -0.01, 0.0], ["Sb", 0.03, -0.02, 2.96], ["Sb", -0.04, -0.01, -2.97], ["Sb", -0.01, 2.97, 0.01], ["Al", -4.43, 1.61, -1.57], ["Al", 1.59, -1.57, -4.44], ["Al", 4.43, 1.62, 1.58], ["Al", 1.58, -4.45, -1.56], ["Al", -1.6, -1.57, 4.44], ["Al", 4.44, -1.58, -1.6]], "+1": [["Al", 1.6, 1.53, -1.54], ["Al", -1.6, 1.54, 1.55], ["Al", -1.64, -1.55, -1.54], ["Al", 1.63, -1.55, 1.55], ["Sb", -0.04, -0.01, -2.94], ["Sb", 0.03, -0.01, 2.95], ["Sb", -0.01, -2.95, 0.0], ["Sb", -0.01, 2.96, 0.0], ["Sb", 3.08, 0.0, -0.01], ["Sb", -3.09, 0.0, 0.02], ["Al", 1.58, -1.57, -4.42], ["Al", -1.59, -1.57, 4.42], ["Al", 1.58, -4.44, -1.58], ["Al", -1.59, -4.43, 1.59], ["Al", -1.62, 1.59, -4.43], ["Al", 1.6, 4.44, 1.57]], "0": [["Al", 1.54, 1.54, -1.54], ["Al", -1.55, 1.54, 1.55], ["Al", -1.56, -1.55, -1.54], ["Al", 1.55, -1.55, 1.55], ["Sb", -0.01, -0.01, -3.04], ["Sb", 0.0, 3.04, 0.0], ["Sb", 0.0, -0.01, 3.04], ["Sb", 3.04, -0.01, 0.0], ["Sb", 0.0, -3.04, 0.0], ["Sb", -3.05, -0.01, 0.01], ["Al", -1.59, 1.58, -4.46], ["Al", 1.58, 1.58, 4.46], ["Al", 4.47, 1.58, 1.58], ["Al", 1.58, -1.59, -4.46], ["Al", 1.58, 4.47, 1.58], ["Al", -1.59, 4.47, -1.58]], "-1": [["Al", 1.37, -1.51, 1.45], ["Al", -1.93, 1.14, 1.14], ["Al", 1.35, 1.48, -1.51], ["Al", -1.93, -1.17, -1.14], ["As", 2.8, -0.04, -0.07], ["Sb", -0.27, -0.02, 2.95], ["Sb", -0.3, -0.02, -2.97], ["Sb", -0.29, 2.97, -0.03], ["Sb", -0.26, -3.01, -0.04], ["As", -3.79, -0.01, 0.0], ["Al", 4.17, 1.43, 1.41], ["Al", 4.17, -1.52, -1.55], ["Al", 1.27, -1.49, -4.52], ["Al", 1.24, 1.44, 4.54], ["Al", 1.26, 4.57, 1.4], ["Al", 1.27, -4.57, -1.53]]}}}, "notes": {"on all the methods": ["Charges from +4 to −2 were calculated, in a supercell of 48 atoms whose images lie 10.5 Å apart. There, at one mean-value k-point, away from Γ, VASP relaxed 155 defect structures with PBEsol, and then, with r²SCAN+rVV10, the best at each charge that the defect held. A relaxation stops, often at its first step in the second functional, once it is predicted to gain under 4 meV more in the first or 8 meV in the second (16 after its first step), and that gain is counted. One that runs out of steps may have up to 50 meV left. The size correction (after Kumagai and Oba) uses a static permittivity of 11.3. Of the structures in PBEsol, 96 began from random places, at charges of +2, +1, 0 and −1. An earlier best structure at each such charge was also relaxed further in PBEsol, towards a tolerance of 0.2 meV. Where PBEsol left other forms near the best there, the lowest few were relaxed in r²SCAN+rVV10 too. Last, nine in PBEsol began from the best structure of a nearby charge. That stage found no clearly lower state that is counted. Since the first supercell's size can decide between close structures, one more of them, at a charge of +1, was relaxed in r²SCAN+rVV10 in a larger one too. No clearly lower state came of that.", "Only its likeliest places and some random ones were calculated, so a lower one may have been missed.", "A guest that takes a host atom's site, and leaves that atom between the others, can count as this defect too, but the search often misses such forms. The values aren't compared with those of the two as separate defects, which may cost less.", "Only the nearest neighbours are listed, so longer bonds may be left out.", "Every value leaves out spin–orbit coupling, which in r²SCAN+rVV10 narrows the host's gap by 0.18 eV (16%).", "The host was relaxed with its symmetry kept. On a coarser k-mesh that both codes took, VASP's gap with the supercell's PAW files differs from our DFT code's in HSE06 by +0.018 eV (+1.3%), and in DD-RSH-CAM by +0.088 eV (+6.0%). The conduction-band bottom is set by our DFT code's gap, so depths below it from VASP's cells would change by as much against VASP's own.", "DD-RSH-CAM's share of exact exchange comes from the electronic permittivity in r²SCAN, and wasn't made self-consistent. Fitted to the screening in the random-phase approximation on r²SCAN's bands, its inverse range is 1.16 Å⁻¹.", "The search can still miss a lower structure. In 91 settled defects of a random sample, twelve further random starting structures at each charge that they held lowered the least energy at some Fermi level by over 0.1 eV in 11, in r²SCAN's first supercell. The median of those falls was 0.4 eV (17% of the gap), and the largest 1.9 eV. Counting unstable charges too, 27 of 424 states fell by over 0.1 eV. This record's search had one more round than was tested there, and how often that still misses a structure wasn't measured.", "To scale any error here, 0.1 eV is 7% of this crystal's gap in HSE06. The tests and other runs of ours that the methods' notes cite mostly used earlier builds of the programs."], "on r²SCAN+rVV10": ["Aligned by the mean electrostatic potential, HSE06's valence-band top lies 0.26 eV below r²SCAN+rVV10's, and its conduction-band bottom 0.04 eV above r²SCAN+rVV10's, whose gap is 1.13 eV with the supercell's settings. Unless it is said below, a deep level stays put while those edges move, so its depth changes by that edge's shift.", "With r²SCAN+rVV10, VASP also relaxed the states that are stable or nearly so in a larger supercell, of 96 atoms whose images lie 14.8 Å apart, and corrected them likewise. That changed their energies by 0.00 eV at +2, +0.05 eV at +1, +0.01 eV at 0 and +0.01 eV at −1. In that cell they and the perfect crystal were last relaxed with four k-points in place of one, which by itself changed their energies by up to 0.06 eV. The results include those changes, while the structures and the relaxation that follows a capture are the first cell's. Any other charge takes the change of the nearest one that was repeated. Counting from the valence-band top, the first cell alone gave (+2/+1) at 0.39 eV; (+1/0) at 0.78 eV; (0/−1) at 1.40 eV.", "At a charge of +2, it has 4 Al at 2.72 to 2.80 Å and 6 Sb at 2.96 Å. At a charge of +1, with one unpaired electron and 85% of the atoms' spin on one Ru, it has 4 Al at 2.70 to 2.73 Å and 6 Sb at 2.94 to 3.09 Å. At a charge of 0, with two unpaired electrons and 87% of the atoms' spin on one Ru, it has 4 Al at 2.68 Å and 6 Sb at 3.04 Å. At a charge of −1, with one unpaired electron and 86% of the atoms' spin on one Ru, it has 4 Al at 2.50 to 2.53 Å, 1 As at 2.80 Å and 4 Sb at 2.96 to 3.02 Å.", "These energies put the crystal 26 meV per atom above its competing phases of other formulas, which is within the functional's error, so it is taken as level with them, which narrows the chemical potentials' range or fixes them. From its element at 0 K, whatever else that would form, it costs 1.30 eV less.", "At a charge of 0 the defect can capture a hole from the valence-band top, which frees 0.74 eV. The atoms then move, by 2.6 amu^½ Å in mass-weighted distance, and give 0.12 eV to phonons, so the emission peaks at 0.62 eV. Of that relaxation, 0.02 eV is the correction for the cell's size, mostly for the ions' polarisation beyond it. The motion and its forces are only those within the cell. By the forces that set off that motion, the phonons' mean energy is 26 meV, and so the Huang–Rhys factor is 4.4. That makes the band 0.13 eV wide at half its height in the cold, and 0.19 eV at 300 K. The two states' parabolas cross 0.84 eV up, which is the classical barrier to capture without light. Any error in HSE06's gap passes into these energies. Stiff modes rule the phonons' mean energy, so the Huang–Rhys factor is a lower bound. This isn't the light of a transition within Ru's own d or f shells, which wasn't calculated. In our tests of an earlier version of this method in GaN, emission peaks were 0.15 to 0.9 eV too low, or 4 to 26% of its gap.", "Where Ru has a partly filled d or f shell, its levels are less sure, since r²SCAN misplaces such a shell.", "With the Fermi level at the valence-band top, the formation energy is 5.09 eV at a charge of +4 and 4.36 eV at +3. By these runs those charges are never stable, and in a larger cell the defect may not keep them.", "At a charge of −2, where it isn't stable, the last carriers may be the band's own, which only so small a cell holds near the defect. The level (0/−1) lies inside r²SCAN's own conduction band, and would leave the gap if it moved with that edge to HSE06's. The level (0/−1) lies so near the conduction-band bottom that the charge −1 may not be stable.", "The chemical potentials rest on energies at 0 K in r²SCAN+rVV10, by our DFT code, of the elements, the host and any competing phases, each relaxed within its symmetry and searched for lower magnetic states in small cells. Those phases were picked from lists of known and predicted crystals by earlier calculations and learned potentials' estimates, so one may have been missed. Unmeasured cells that seem to be only the host with a little of the guest weren't counted."], "on HSE06": ["Our DFT code then relaxed the perfect cell and eight of the defect's structures in HSE06, on the same lattice but without dispersion forces. The perfect cell's atoms moved by up to 0.01 Å, which gained 0.00 eV, and the defect's structures were given the same moves beforehand. The valence-band top and the gap of 1.42 eV are HSE06's by our DFT code for the crystal's own cell, whose atoms were relaxed likewise, but on a k-mesh and with its symmetry kept. That hardly changed the gap.", "At each structure's end our DFT code searched for a lower electronic state, with the net spin free. The atoms were held in that search, so it can miss a state that is lower only once they have moved. For the states that count it found none more than 0.03 eV lower.", "With r²SCAN+rVV10, VASP also relaxed the states that are stable or nearly so in a larger supercell, of 96 atoms whose images lie 14.8 Å apart, and corrected them likewise. That changed their energies by 0.00 eV at +2, +0.05 eV at +1, +0.01 eV at 0 and +0.01 eV at −1. In that cell they and the perfect crystal were last relaxed with four k-points in place of one, which by itself changed their energies by up to 0.06 eV. HSE06 wasn't run in that cell, and its energies at those charges are given the same changes. Any other charge takes the change of the nearest one that was repeated.", "As the Fermi level rises through the gap, the defect's charge goes from +2 to +1, then 0. (+2/+1) lies 0.28 eV above the valence-band top and 1.15 eV below the conduction-band bottom. (+1/0) lies 0.63 eV above the valence-band top and 0.80 eV below the conduction-band bottom. No negative state was found to be stable in the gap (though the crossing (0/−1) lies only 0.03 eV inside the conduction band).", "Counting from the valence-band top, the study from r²SCAN+rVV10's energies, in the same gap, has (+2/+1) at 0.44 eV; (+1/0) at 0.74 eV; (0/−1) at 1.40 eV.", "At a charge of +2, it has 4 Al at 2.73 to 2.81 Å and 6 Sb at 2.96 Å. At a charge of +1, with one unpaired electron and 75% of the atoms' spin on one Ru, it has 4 Al at 2.70 to 2.74 Å and 6 Sb at 2.95 to 3.10 Å. At a charge of 0, with two unpaired electrons and 74% of the atoms' spin on one Ru, it has 4 Al at 2.67 Å and 6 Sb at 3.04 Å.", "At a charge of −2 it can rearrange, but the best such structure that was found misses being stable by 0.55 eV where it comes nearest: it has 4 Al at 2.43 to 2.46 Å, 1 As at 2.71 Å and 2 Sb at 2.80 Å, and one Al atom has moved 0.8 Å towards it.", "The defect's own relaxation in HSE06 gained 0.05 eV at +4, 0.04 eV at +3, 0.01 eV at +2, 0.01 eV at +1, 0.00 eV at 0, 0.00 eV at −1 and 0.22 eV at −2.", "At a charge of +1 the defect can capture an electron from the conduction-band bottom, which frees 0.80 eV. The atoms then move, by 2.6 amu^½ Å in mass-weighted distance, and give 0.14 eV to phonons, so the emission peaks at 0.66 eV. Of that relaxation, 0.02 eV is the correction for the cell's size, mostly for the ions' polarisation beyond it. The motion and its forces are only those within the cell. By the forces that set off that motion, the phonons' mean energy is 25 meV, and so the Huang–Rhys factor is 5.5. That makes the band 0.14 eV wide at half its height in the cold, and 0.21 eV at 300 K. The two states' parabolas cross 0.78 eV up, which is the classical barrier to capture without light. Any error in HSE06's gap passes into these energies. Stiff modes rule the phonons' mean energy, so the Huang–Rhys factor is a lower bound. This isn't the light of a transition within Ru's own d or f shells, which wasn't calculated. This hybrid's light, as it's calculated here, wasn't checked against measurement.", "Where Ru has a partly filled d or f shell, its levels are less sure, since its starting structures and spins come from semilocal functionals, and a hybrid too can misplace such a shell. That near the valence-band top, and at so high a charge, (+2/+1) may not lie in the gap at all, given the error of the correction for the cell's size."], "on DD-RSH-CAM": ["Our DFT code then relaxed the perfect cell and eight of the defect's structures in DD-RSH-CAM, on the same lattice but without dispersion forces. The perfect cell's atoms hardly moved. The valence-band top and the gap of 1.47 eV are DD-RSH-CAM's by our DFT code for the crystal's own cell, whose atoms were relaxed likewise, but on a k-mesh and with its symmetry kept. That hardly changed the gap. DD-RSH-CAM's share of exact exchange falls from 100% at short range to 10% at long range, which is the inverse of the crystal's electronic permittivity, and is half way between at 0.4 Å.", "At each structure's end our DFT code searched for a lower electronic state, with the net spin free. The atoms were held in that search, so it can miss a state that is lower only once they have moved. For the states that count it found none more than 0.03 eV lower.", "With r²SCAN+rVV10, VASP also relaxed the states that are stable or nearly so in a larger supercell, of 96 atoms whose images lie 14.8 Å apart, and corrected them likewise. That changed their energies by 0.00 eV at +2, +0.05 eV at +1, +0.01 eV at 0 and +0.01 eV at −1. In that cell they and the perfect crystal were last relaxed with four k-points in place of one, which by itself changed their energies by up to 0.06 eV. DD-RSH-CAM wasn't run in that cell, and its energies at those charges are given the same changes. Any other charge takes the change of the nearest one that was repeated.", "As the Fermi level rises through the gap, the defect's charge goes from +2 to +1, then 0. (+2/+1) lies 0.19 eV above the valence-band top and 1.28 eV below the conduction-band bottom. (+1/0) lies 0.51 eV above the valence-band top and 0.96 eV below the conduction-band bottom. No negative state was found to be stable in the gap (though the crossing (0/−1) lies only 0.22 eV inside the conduction band).", "Counting from the valence-band top, the study from r²SCAN+rVV10's energies, in HSE06's gap of 1.4 eV, has (+2/+1) at 0.44 eV; (+1/0) at 0.74 eV; (0/−1) at 1.40 eV. That puts (+2/+1) 0.98 eV, (+1/0) 0.69 eV and (0/−1) 0.03 eV below HSE06's conduction-band bottom.", "At a charge of +2, it has 4 Al at 2.74 to 2.81 Å and 6 Sb at 2.96 Å. At a charge of +1, with one unpaired electron and 79% of the atoms' spin on one Ru, it has 4 Al at 2.70 to 2.74 Å and 6 Sb at 2.95 to 3.11 Å. At a charge of 0, with two unpaired electrons and 81% of the atoms' spin on one Ru, it has 4 Al at 2.68 Å and 6 Sb at 3.04 Å.", "The defect's own relaxation in DD-RSH-CAM gained 0.04 eV at +4, 0.02 eV at +3, 0.01 eV at +2, 0.01 eV at +1, 0.00 eV at 0, 0.01 eV at −1 and 0.21 eV at −2.", "At a charge of +1 the defect can capture an electron from the conduction-band bottom, which frees 0.96 eV. The atoms then move, by 2.7 amu^½ Å in mass-weighted distance, and give 0.15 eV to phonons, so the emission peaks at 0.81 eV. Of that relaxation, 0.02 eV is the correction for the cell's size, mostly for the ions' polarisation beyond it. The motion and its forces are only those within the cell. By the forces that set off that motion, the phonons' mean energy is 25 meV, and so the Huang–Rhys factor is 5.8. That makes the band 0.14 eV wide at half its height in the cold, and 0.21 eV at 300 K. The two states' parabolas cross 1.1 eV up, which is the classical barrier to capture without light. Any error in DD-RSH-CAM's gap passes into these energies. Stiff modes rule the phonons' mean energy, so the Huang–Rhys factor is a lower bound. This isn't the light of a transition within Ru's own d or f shells, which wasn't calculated. This hybrid's light, as it's calculated here, wasn't checked against measurement.", "Where Ru has a partly filled d or f shell, its levels are less sure, since its starting structures and spins come from semilocal functionals, and a hybrid too can misplace such a shell. That near the valence-band top, and at so high a charge, (+2/+1) may not lie in the gap at all, given the error of the correction for the cell's size."]}, "run_times": ["HSE06 single point, with a search for lower states, in our DFT code, 2 runs (48 to 49 atoms): 250 to 386 s each on 8 vCPUs (Intel Xeon).", "HSE06 relaxation, with a search for lower states, in our DFT code, 9 runs (48 to 49 atoms): 195 to 930 s each on 8 vCPUs (AMD EPYC, Intel Xeon).", "HSE06 band edges of the host in our DFT code, 2 runs (8 atoms): 8 to 31 s each on 16 vCPUs (AMD EPYC, Intel Xeon).", "HSE06 relaxation of the host's own cell in our DFT code (8 atoms): 12 s on 8 vCPUs (Intel Xeon).", "DD-RSH-CAM single point, with a search for lower states, in our DFT code, 2 runs (48 to 49 atoms): 255 to 455 s each on 8 vCPUs (AMD EPYC, Intel Xeon).", "DD-RSH-CAM relaxation, with a search for lower states, in our DFT code, 9 runs (48 to 49 atoms): 156 to 1,333 s each on 8 vCPUs (AMD EPYC, Intel Xeon).", "DD-RSH-CAM band edges of the host in our DFT code, 2 runs (8 atoms): 14 to 15 s each on 16 vCPUs (AMD EPYC).", "DD-RSH-CAM relaxation of the host's own cell in our DFT code (8 atoms): 22 s on 8 vCPUs (Intel Xeon).", "HSE06 single point of a reference in our DFT code (2 atoms): 35 s on 8 vCPUs (AMD EPYC).", "r²SCAN+rVV10 single point, with a search for lower states, in our DFT code, 5 runs (48 to 49 atoms): 48 to 132 s each on 8 vCPUs (Intel Xeon).", "r²SCAN+rVV10 single point of a reference in our DFT code (2 atoms): 4 s on 8 vCPUs (AMD EPYC).", "G₀W₀ of the host in our DFT code (8 atoms): 25 s on 16 vCPUs (AMD EPYC).", "G₀W₀ of a doped supercell in our DFT code (49 atoms): 98 s on 16 vCPUs (AMD EPYC)."]}